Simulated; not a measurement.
{"formula": "Tl2Te3", "space_group": "C2/c", "property": "lattice thermal conductivity", "of": {"temperature_K": 300}, "method": {"name": "the phonons' Boltzmann equation with three-phonon, four-phonon and isotope scattering, and wave-like tunnelling between branches, on forces from r²SCAN+rVV10", "program": "The DFT code, phono3py 4.13 and FourPhonon 1.3, with our own scripts for the force constants", "known_error": "In our tests near 300 K, some in PBEsol, crystals that were too anharmonic for this method or had imaginary modes came out at 0.3 to 4 times the measured value."}, "notes": ["An element's sites are numbered in the order in which the structure lists them.", "Wavevectors q are in the reciprocal axes of the conventional cell.", "The vibrations are calculated without spin–orbit coupling, which can shift them with such heavy atoms.", "The remaining notes are on the crystal's structure and ground state.", "Without spin–orbit coupling, a narrow gap in r²SCAN+rVV10 of a compound of Sb, Te, Hg or Tl can be too wide as well as too narrow.", "With spin–orbit coupling a gap in r²SCAN+rVV10 is usually too narrow, so it needn't be nearer the real one than the gap without."], "caution": "Some of these results are doubtful; see the notes after them.", "values": {"conductivity_W_per_m_K": null}, "structure": {"cell": {"a": 13.274, "b": 6.563, "c": 7.997, "beta": 106.7}, "sites": [["Tl", "8f", 0.107, 0.1559, 0.4493], ["Te", "4e", 0, 0.6389, 0.25], ["Te", "8f", 0.1822, 0.3557, 0.0786]], "relaxed_in": "r²SCAN+rVV10", "starting_structure": "a calculated one from the Materials Project"}, "ground_state": {"method": "r²SCAN+rVV10", "program": "dft", "energy_above_hull_meV_per_atom": 0, "magnetic_order": "none"}, "notes_on_the_results": {"notes": ["The conductivity isn't settled, since at 300 K the calculated widths of its phonons are on average 11.6% of their frequencies, and we trust this perturbation theory only up to 8%. The fitted force constants give no imaginary phonon.", "The solution itself came to 0.25 W/(m K), as a mean over directions. That and the figures below may be far off, and count as no values. In our tests, crystals that were too anharmonic mostly came out at 0.4 to 0.9 times their measured conductivities, but CuI at 4 times. The force constants were fitted to the forces in 142 randomly displaced supercells, with Born charges found by perturbation theory with r²SCAN.", "By direction, the solution came to 0.26 W/(m K) along a, 0.23 along b and 0.23 along c, and its principal values are 0.22, 0.23 and 0.29. The lowest lies 22° from c.", "The heat capacity is 1.23 MJ/(m³ K). In displacements as large as classical thermal motion's, the cubic forces are 26% of the harmonic ones. The strongest bonds set that figure, which says little of a loosely held atom. Over all the modes, most of which carry little heat, the phonons' widths are on average 11.6% of their frequencies. Four-phonon collisions make 23% of the scattering of those that carry the heat.", "Half of the heat is carried by phonons below 16 cm⁻¹, and nine tenths below 72, in a spectrum that reaches 152 and whose widest gap runs from 119 to 146. Half is carried by free paths of over 2.5 nm, in modes that hold 1.3% of the heat capacity. Half is carried by phonons that are faster than 0.86 km/s, and half by those that live longer than 3.4 ps. These medians follow whichever modes still carry the heat, so more scattering can raise them.", "By frequency, in steps of 10 cm⁻¹ from zero, the shares of the heat are 24, 34, 13, 8, 5, 5, 1, 2, 2 and 2%, with 4% above 100. By branch, counted from the lowest at each wavevector, the first 6 carry 19, 20, 24, 5, 3 and 2%, and the other 24 together 28%.", "These are the 8 modes with the largest shares of the heat on this mesh of 990 wavevectors, each with its number of equivalent wavevectors, its frequency, speed and lifetime, and their joint share: branch 3 at q = (0, 0, 1/9), ×2, 10 cm⁻¹, 2.0 km/s, 29 ps, 3.5%; branch 3 at q = (1/5, 0, 0), ×2, 11 cm⁻¹, 2.0 km/s, 25 ps, 3.4%; branch 3 at q = (0, 1/11, 0), ×2, 12 cm⁻¹, 2.5 km/s, 14 ps, 2.6%; branch 1 at q = (0, 0, 1/9), ×2, 5 cm⁻¹, 1.1 km/s, 69 ps, 2.4%; branch 2 at q = (0, 1/11, 0), ×2, 5 cm⁻¹, 1.1 km/s, 53 ps, 2.1%; branch 3 at q = (1/5, 1/11, 0), ×4, 15 cm⁻¹, 2.1 km/s, 7.7 ps, 2.0%; branch 3 at q = (1/5, 0, −1/9), ×2, 14 cm⁻¹, 2.2 km/s, 12 ps, 1.9%; branch 3 at q = (0, 1/11, 1/9), ×4, 14 cm⁻¹, 2.0 km/s, 9.0 ps, 1.9%. The modes nearest Γ also stand for the longer waves that the mesh misses, so their shares, and those of the lowest frequencies, depend on the mesh. The four-phonon rates are sampled at random, so the lifetime and share of a mode that is scattered mostly that way can be far off.", "It would be 19% higher without four-phonon scattering, the same with one isotope of each element, and the same by relaxation times, which treat every collision as resisting the flow. Tunnelling between modes gives 43% of it, or 0.11 W/(m K), which is left out of the shares of the heat above. Our own correction for the longest sound waves, which phono3py's mesh samples poorly, gives 8% of the conductivity. In grains of 100 nm, whose walls scatter every phonon, it is 0.23 W/(m K), or 92% as much. That includes 0.11 W/(m K) of tunnelling, which was calculated again with the walls' scattering added to the modes' widths. Of the heat in those grains, tunnelling aside, half is carried below 19 cm⁻¹ and nine tenths below 77, and the lowest three branches carry 58%. With tunnelling, the conductivity within such a grain is 0.25 W/(m K) along a, 0.21 along b and 0.21 along c. Tunnelling isn't calculated again for the mean values without four-phonon scattering and with one isotope of each element, but is held at 0.11 W/(m K).", "By the fitted force constants, the lowest optical mode at Γ is 22 cm⁻¹, with 62% of its kinetic energy on Tl and 38% on Te (32% on Te2); and the lowest mode of the waves that double the cell, at the zone-boundary point q = (1, 0, 0), is 11 cm⁻¹, with 68% of its kinetic energy on Tl and 32% on Te (25% on Te2). Under 40 cm⁻¹ the fit can be off by tens of cm⁻¹, and can hide a weak instability. A mode can be low because its atoms are heavy, so these shares needn't show which atom is held most loosely.", "At 300 K its phonons are strongly damped. Heat then also shifts their frequencies, which is left out, and can change the value by a third or more.", "A separate calculation of its harmonic spectrum, by frozen waves, found no imaginary mode at its own wavevectors.", "The remaining notes are on the crystal's structure and ground state.", "Only estimates put some other structures of this formula higher, so one may still be lower. They rest partly on a stored DFT result in the DFT code's r²SCAN, shifted by a fit to the scale of the DFT code's r²SCAN+rVV10, and partly on a structure that a learned potential relaxed, and DFT didn't."]}, "run_times": {"this_property": ["Drawing of randomly displaced supercells: 2 s on 4 vCPUs (AMD EPYC).", "r²SCAN+rVV10 single point, 146 runs: from 5 s (30 atoms, 2×2×2 k-mesh) to 31 s (50 atoms, 12 k-points) on 16 vCPUs, summing to 35 min.", "r²SCAN DFPT permittivity and Born charges with their ground state (10 atoms, 72 k-points, 6×6×6 k-mesh for the density and further k-points of its own for the field's response): 2.2 min on 16 vCPUs (AMD EPYC).", "phono3py and FourPhonon, phonon Boltzmann transport with three-phonon scattering and randomly sampled four-phonon processes, after a fit of force constants to given forces (10 atoms, 990 three-phonon q-points): 6.7 min on 16 vCPUs (AMD EPYC).", "Together these used 12 vCPU-hours."]}}